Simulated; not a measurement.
{"formula": "Zn2GeSiN4", "space_group": "I-4", "property": "self-trapping of a carrier as a small polaron", "of": {"carrier": "hole"}, "method": {"name": "r²SCAN supercell at one k-point, searched from several distortions in PBEsol, with the carrier's self-interaction avoided by taking its energy from an orbital of the distorted, neutral cell and its forces from a run with a twentieth of it, and corrected for the cell's size", "program": "VASP 6.6.1, with our DFT code for the permittivities, and pydefect 0.10.1 for the correction", "known_error": "In 34 cases in oxides and halides, of which only three were free holes, it agreed with measurement on whether a carrier traps itself."}, "notes": ["A starting distortion around a single atom was calculated for N and Zn, and for no other element. The valence-band top is mixed with Zn's 3d levels, which r²SCAN puts too high. That favours a free hole, so a hole that would trap itself may have been missed.", "Only a few of the crystal's bonds and sites were distorted, so a trap elsewhere isn't ruled out.", "The remaining notes are on the crystal's structure and ground state.", "The gap in r²SCAN is typically 20 to 30% too narrow, by our tests."], "caution": "Some of these results are doubtful; see the notes after them.", "structure": {"cell": {"a": 4.496, "c": 8.515}, "sites": [["Zn", "2a", 0, 0, 0], ["Zn", "2c", 0, 0.5, 0.25], ["Ge", "2b", 0, 0, 0.5], ["Si", "2d", 0, 0.5, 0.75], ["N", "8g", 0.2059, 0.2607, 0.6299]], "relaxed_in": "r²SCAN", "starting_structure": "a calculated one from the Open Quantum Materials Database"}, "values": {"trapping_energy_eV": 0.0}, "ground_state": {"method": "r²SCAN", "program": "our DFT code", "energy_above_hull_meV_per_atom": 9, "magnetic_order": "none"}, "notes_on_the_results": {"notes": ["The supercell has 80 atoms, and its images lie 9.6 Å apart. In that cell, at one mean-value k-point, away from Γ, VASP relaxed three starting distortions with PBEsol, and then with r²SCAN the two lowest that stayed localised and the likeliest that didn't. In r²SCAN, at that k-point, the undistorted cell's highest filled orbital is 70% on N and 26% on Zn, counting only what lies within spheres about the atoms.", "No self-trapped hole was found. Held on a single N (one with 1 Ge, 1 Si and 2 Zn neighbours), it costs 0.06 eV more than a free hole at the valence-band top, and is on the verge of spreading out. So the trapping energy is given as 0, though that cost is within this method's error. A large polaron, wider than the cell, isn't ruled out.", "Another form of this crystal is 4 meV per atom lower, so this one may be unstable to a distortion that this supercell can't hold."]}, "run_times": {"this_property": ["Our DFT code, r²SCAN single point (8 atoms, 5×5×5 k-mesh): 5 s on 4 vCPUs (AMD EPYC).", "Our DFT code, r²SCAN DFPT Γ-point phonons, permittivity and Born charges with their ground state (8 atoms, 5×5×5 k-mesh, further k-points of its own for the field's response): 21 s on 16 vCPUs (Intel Xeon).", "pydefect, finite-size charge corrections, 4 runs: 2 to 3 s each on 4 vCPUs (AMD EPYC), summing to 10 s."]}}